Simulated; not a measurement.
{"material": "HfO2 with Si on 6.25% of the cation sites, as a (001) film at 0% biaxial strain", "series": ["Fluorite oxides with 2 Si on cation sites, in a cell of 32 formula units, as a (001) film at 0% strain: the host changes", "HfO2 with 2 X on cation sites, in a cell of 32 formula units, as a (001) film at 0% strain: the element X changes", "HfO2 with n Si on cation sites, in a cell of 32 formula units, as a (001) film at 0% strain: the number n changes", "HfO2 with 2 Si on cation sites, in a cell of 32 formula units, as a (001) film: the strain changes"], "method": "Plane-wave PAW DFT in our DFT code, with static nuclei, in a neutral periodic cell of 32 formula units, Hf30Si2O64. Structures were searched with the learned potential PET-MAD, which also proposed the steps, and relaxed on r²SCAN+rVV10's forces at the k-point (¼, ¼, ¼). Values in r²SCAN, PBEsol and LDA are each relaxed again in that functional, on its own lattice, and HSE06's are single points on the r²SCAN+rVV10 structures. Energies, gaps and charges are taken on four k-points that include Γ, after a search for lower electronic states, which also tries spin in the main method, and in the others if the gap is narrow. A gap is between the last filled and the first empty level there, a defect's included. The smooth cutoff is centred at 570 eV, or 510 eV in HSE06. The film is a bulk cell with no surfaces, whose plane is held at this strain from the same composition's stress-free polar phase (positive is tensile). It can stretch and shear out of that plane. The polar phase's long axis is a, its polar and spacer layers alternate along b, and its polar axis is c. Space groups are those of the pure oxides. Each phase was tested for a plateau by relaxing its atoms further, towards 0.001 eV/Å, and then its cell if they moved, and any fall of over 0.5 meV per formula unit was kept. The cations are in one fixed quasi-random arrangement. Coordinations are Hoppe's effective ones, with their weighted bond lengths. The search for the tetragonal phase leans against forms in which Hf and Zr lose their eighth bond, and of two searches for a sevenfold phase, one that keeps it whole is preferred to one that half collapses. Each rival phase is clamped to the same plane, in the lowest of the orientations that fit it best. The polar phase has the film's named orientation, and is listed again in its own lowest one, which is the fair match for its rivals. Lattices are in the first one's axes. The orientations that are tried follow the pure phase's shape and symmetry, so with dopants or vacancies an untried one can lie lower. The other methods keep the main one's orientations, which needn't be their lowest, as the functionals differ in how far they favour a denser one. A phase that wasn't found may last in an orientation that fits less well. Two cells' levels are lined up by the mean electrostatic potential at their O atoms. There is no vibrational, surface or interface energy.", "known_errors": ["The checks against measurements give mean differences, for r²SCAN+rVV10 unless another method is named. Our marks were set beforehand. A value's is in brackets, and changes between compositions or stresses have to be within 50% of their size, with 80% going the right way.", "The polar phase's lattice constants, against measured ones of HfO2 with Ce, Y or Zr and of ZrO2: 0.6% off on 16 values (mark 1%). This met our marks.", "The HSE06 gap, against a film of Hf0.5Zr0.5O2: 6% too high on 1 value (mark 10%). This met our marks.", "The tetragonal phase's energy over the monoclinic's at 0 K, against the heats of that change in hot HfO2 and ZrO2: 28% too high on 2 values (mark 30%); the change is 98% off. This missed our marks.", "Whether the dopants with which one lab found a high remanent polarisation (Y, La, Sr, Ba, Nd, Sm and Er) favour polar over monoclinic HfO2, at 6.25%, more than those with a low one (Al, Ga, In, Mg, Co and Ni): 42 of 42 pairs go the right way. This met our marks. The order within either group wasn't tested.", "Which way HfO2's phases move with more Y, Sr, Ba, Mg or Ce, against experiment: 5 of 6 go the right way. This met our marks. The wrong one is Mg's.", "Other dopants weren't checked, nor the effects of vacancies or strain.", "VASP's r²SCAN+rVV10 differs by 6% on 23 energies (of 36 meV per formula unit on average).", "In undoped crystals, on 33 energies (of 47 meV per formula unit on average), the differences from the RPA are 6% for r²SCAN+rVV10, 33% for r²SCAN, 13% for PBEsol, 35% for LDA and 50% for HSE06.", "A doped cell's stress-free phases are searched twice, the second time harder. So a lower form may remain.", "Another quasi-random arrangement of the dopants changed 84 energies between phases by 24% on average, and 28 meV per formula unit at most."], "doubts": ["Some of these results are doubtful; see the notes after them."], "lowest_of_these": {"r²SCAN+rVV10": "monoclinic", "r²SCAN": "monoclinic", "PBEsol": "monoclinic", "LDA": "monoclinic"}, "phases": {"polar orthorhombic (Pca2₁)": {"search": "PET-MAD relaxed 25 starts, of which 25 kept this phase, and r²SCAN+rVV10 refined 2.", "r²SCAN+rVV10": {"a_b_c_A": [5.27, 4.988, 5.017], "angles_deg": [90.7, 89.8, 90.0], "volume_per_cation_site_A3": 32.96, "by_element": {"Si": {"coordination": 5.3, "bond_A": 1.803, "bader_charge_e": 3.3}, "Hf": {"coordination": 6.4, "bond_A": 2.116, "bader_charge_e": 2.73}, "O": {"coordination": 3.1, "bond_A": 2.08, "bader_charge_e": -1.38}}, "mean_anion_shifts_from_fluorite_A": {"tetragonal_along_a": 0.395, "polar_along_c": 0.22, "antipolar_along_c": 0.27}, "mean_stress_in_the_plane_GPa": 0.1, "rms_shift_from_the_pure_phase_A": 0.19}, "r²SCAN": {"a_b_c_A": [5.298, 4.997, 5.033], "angles_deg": [90.7, 89.8, 90.0]}, "PBEsol": {"a_b_c_A": [5.265, 4.988, 5.015], "angles_deg": [90.8, 89.8, 90.0]}, "LDA": {"a_b_c_A": [5.207, 4.948, 4.97], "angles_deg": [90.9, 89.8, 90.0]}, "gap_eV": {"r²SCAN+rVV10": 4.93, "r²SCAN": 4.95, "PBEsol": 4.35, "LDA": 4.3}}, "monoclinic (P2₁/c)": {"search": "PET-MAD relaxed 22 starts, of which 22 kept this phase, and r²SCAN+rVV10 refined 4.", "r²SCAN+rVV10": {"a_b_c_A": [5.27, 4.988, 5.16], "angles_deg": [90.2, 99.4, 90.0], "volume_per_cation_site_A3": 33.45, "by_element": {"Si": {"coordination": 4.7, "bond_A": 1.739, "bader_charge_e": 3.3}, "Hf": {"coordination": 6.5, "bond_A": 2.106, "bader_charge_e": 2.72}, "O": {"coordination": 3.1, "bond_A": 2.064, "bader_charge_e": -1.38}}, "mean_stress_in_the_plane_GPa": -6.4}, "r²SCAN": {"a_b_c_A": [5.298, 4.997, 5.172], "angles_deg": [90.2, 99.5, 90.0]}, "PBEsol": {"a_b_c_A": [5.265, 4.988, 5.165], "angles_deg": [90.2, 99.7, 90.0]}, "LDA": {"a_b_c_A": [5.207, 4.948, 5.124], "angles_deg": [90.1, 99.8, 90.0]}, "gap_eV": {"r²SCAN+rVV10": 4.73, "r²SCAN": 4.77, "PBEsol": 4.08, "LDA": 4.02}}, "antipolar orthorhombic (Pbca)": {"search": "PET-MAD relaxed 18 starts, of which 18 kept this phase, and r²SCAN+rVV10 refined 4.", "r²SCAN+rVV10": {"a_b_c_A": [5.27, 4.988, 5.006], "angles_deg": [90.0, 90.3, 90.0], "volume_per_cation_site_A3": 32.9, "by_element": {"Si": {"coordination": 4.6, "bond_A": 1.77, "bader_charge_e": 3.26}, "Hf": {"coordination": 6.8, "bond_A": 2.139, "bader_charge_e": 2.73}, "O": {"coordination": 3.2, "bond_A": 2.095, "bader_charge_e": -1.38}}, "mean_stress_in_the_plane_GPa": 5.1}, "r²SCAN": {"a_b_c_A": [5.298, 4.997, 5.019], "angles_deg": [90.0, 90.3, 90.0]}, "PBEsol": {"a_b_c_A": [5.265, 4.988, 5.006], "angles_deg": [90.0, 90.3, 90.0]}, "LDA": {"a_b_c_A": [5.207, 4.948, 4.963], "angles_deg": [90.0, 90.3, 90.0]}, "gap_eV": {"r²SCAN+rVV10": 4.34, "r²SCAN": 4.34, "PBEsol": 3.75, "LDA": 3.75}}, "tetragonal (P4₂/nmc)": {"search": "PET-MAD relaxed 17 starts, of which 17 kept this phase, and r²SCAN+rVV10 refined 1.", "r²SCAN+rVV10": {"a_b_c_A": [5.27, 4.988, 5.035], "angles_deg": [89.5, 86.4, 90.0], "volume_per_cation_site_A3": 33.02, "by_element": {"Si": {"coordination": 4.0, "bond_A": 1.665, "bader_charge_e": 3.31}, "Hf": {"coordination": 6.3, "bond_A": 2.117, "bader_charge_e": 2.73}, "O": {"coordination": 2.9, "bond_A": 2.061, "bader_charge_e": -1.38}}, "mean_stress_in_the_plane_GPa": -0.6, "rms_shift_from_the_pure_phase_A": 0.29, "share_of_Hf_and_Zr_with_eight_bonds_of_those_that_vacancies_allow": 0.43}, "r²SCAN": {"a_b_c_A": [5.298, 4.997, 5.048], "angles_deg": [89.6, 86.1, 90.0]}, "PBEsol": {"a_b_c_A": [5.265, 4.988, 5.036], "angles_deg": [89.6, 86.0, 90.0]}, "LDA": {"a_b_c_A": [5.207, 4.948, 4.993], "angles_deg": [89.6, 86.2, 90.0]}, "gap_eV": {"r²SCAN+rVV10": 5.07, "r²SCAN": 5.11, "PBEsol": 4.5, "LDA": 4.46}}, "non-polar orthorhombic (Pbcn)": {"search": "PET-MAD relaxed 19 starts, of which 17 kept this phase, and r²SCAN+rVV10 refined 2.", "r²SCAN+rVV10": {"a_b_c_A": [5.27, 4.988, 5.513], "angles_deg": [90.0, 90.4, 90.0], "volume_per_cation_site_A3": 36.22, "by_element": {"Si": {"coordination": 5.9, "bond_A": 1.851, "bader_charge_e": 3.29}, "Hf": {"coordination": 5.9, "bond_A": 2.098, "bader_charge_e": 2.75}, "O": {"coordination": 2.8, "bond_A": 2.071, "bader_charge_e": -1.39}}, "mean_stress_in_the_plane_GPa": 9.2}, "r²SCAN": {"a_b_c_A": [5.298, 4.997, 5.542], "angles_deg": [89.9, 90.1, 90.0]}, "PBEsol": {"a_b_c_A": [5.265, 4.988, 5.52], "angles_deg": [90.0, 90.4, 90.0]}, "gap_eV": {"r²SCAN+rVV10": 4.78, "r²SCAN": 4.67, "PBEsol": 4.16}}, "best-oriented polar": {"search": "PET-MAD relaxed 26 starts, of which 26 kept this phase, and r²SCAN+rVV10 refined 3.", "r²SCAN+rVV10": {"a_b_c_A": [5.27, 4.988, 5.017], "angles_deg": [90.7, 89.8, 90.0], "volume_per_cation_site_A3": 32.96, "by_element": {"Si": {"coordination": 5.3, "bond_A": 1.803, "bader_charge_e": 3.3}, "Hf": {"coordination": 6.4, "bond_A": 2.116, "bader_charge_e": 2.73}, "O": {"coordination": 3.1, "bond_A": 2.08, "bader_charge_e": -1.38}}, "mean_stress_in_the_plane_GPa": 0.1}, "r²SCAN": {"a_b_c_A": [5.298, 4.997, 5.033], "angles_deg": [90.7, 89.8, 90.0]}, "PBEsol": {"a_b_c_A": [5.265, 4.988, 5.015], "angles_deg": [90.8, 89.8, 90.0]}, "LDA": {"a_b_c_A": [5.207, 4.948, 4.97], "angles_deg": [90.9, 89.8, 90.0]}, "gap_eV": {"r²SCAN+rVV10": 4.93, "r²SCAN": 4.95, "PBEsol": 4.35, "LDA": 4.3}}}, "r²SCAN+rVV10_structure_of_the_polar_phase": {"cell_A": [[10.54, 0.0, 0.0], [0.0, 9.975, 0.0], [0.033, -0.122, 10.033]], "fractional_positions": {"Si": "0.0298 0.9872 0.0028; 0.2152 0.4980 0.2673", "Hf": "0.0175 0.0092 0.4992; 0.9901 0.2315 0.2365; 0.9794 0.2364 0.7546; 0.0258 0.5079 0.0065; 0.0085 0.5010 0.4997; 0.9891 0.7511 0.2570; 0.9844 0.7457 0.7509; 0.2369 0.0119 0.2442; 0.2274 0.0037 0.7606; 0.2728 0.2654 0.0183; 0.2628 0.2411 0.5021; 0.2292 0.5099 0.7426; 0.2718 0.7363 0.0016; 0.2589 0.7344 0.4878; 0.5087 0.0091 0.0017; 0.5105 0.0089 0.4978; 0.4912 0.2537 0.2561; 0.4777 0.2439 0.7504; 0.5267 0.5150 0.9928; 0.5185 0.5035 0.5001; 0.4864 0.7417 0.2491; 0.4769 0.7412 0.7408; 0.7328 0.0057 0.2450; 0.7241 0.0088 0.7471; 0.7655 0.2445 0.9976; 0.7686 0.2381 0.4947; 0.7422 0.5070 0.2476; 0.7378 0.5125 0.7471; 0.7712 0.7519 0.9995; 0.7619 0.7438 0.5008", "O": "0.1465 0.1467 0.1226; 0.1160 0.1423 0.3755; 0.1350 0.1430 0.6324; 0.0704 0.1023 0.8801; 0.0813 0.4068 0.1865; 0.1866 0.4091 0.4175; 0.0674 0.4041 0.6708; 0.1797 0.4008 0.9145; 0.1726 0.6146 0.1334; 0.1081 0.6252 0.3660; 0.1296 0.6442 0.6209; 0.1149 0.6463 0.8801; 0.0670 0.9094 0.1559; 0.1694 0.8933 0.4028; 0.0675 0.9051 0.6683; 0.1749 0.9068 0.9387; 0.3938 0.1259 0.1309; 0.3619 0.1031 0.3773; 0.3818 0.1038 0.6284; 0.3424 0.1220 0.8815; 0.3170 0.3776 0.1910; 0.4332 0.3358 0.4353; 0.3170 0.3450 0.6747; 0.4354 0.3485 0.9313; 0.4159 0.6344 0.1007; 0.3408 0.5989 0.3439; 0.3799 0.6050 0.6080; 0.3645 0.6052 0.8626; 0.3249 0.8533 0.1684; 0.4255 0.8355 0.4273; 0.3091 0.8391 0.6713; 0.4233 0.8528 0.9104; 0.6439 0.1430 0.1231; 0.6140 0.1418 0.3716; 0.6307 0.1466 0.6212; 0.5939 0.1387 0.8739; 0.5761 0.4093 0.1709; 0.6810 0.4028 0.4202; 0.5671 0.4117 0.6791; 0.6896 0.4106 0.9204; 0.6560 0.6407 0.1217; 0.6100 0.6384 0.3716; 0.6332 0.6423 0.6207; 0.6162 0.6527 0.8694; 0.5686 0.9067 0.1730; 0.6780 0.9076 0.4229; 0.5632 0.9059 0.6695; 0.6799 0.9136 0.9293; 0.9105 0.0934 0.0912; 0.8679 0.1033 0.3587; 0.8828 0.1036 0.6137; 0.8319 0.1365 0.8487; 0.8290 0.3380 0.1741; 0.9330 0.3363 0.4187; 0.8208 0.3476 0.6656; 0.9371 0.3471 0.9291; 0.9049 0.6123 0.1293; 0.8605 0.6081 0.3775; 0.8845 0.6092 0.6255; 0.8671 0.6162 0.8771; 0.8212 0.8400 0.1825; 0.9284 0.8422 0.4303; 0.8150 0.8407 0.6816; 0.9370 0.8670 0.9301"}}, "notes_on_the_results": {"doubts": ["The cell that is listed as tetragonal is so only on average. It has distorted with the cell's own period, and only 43% of the Hf and Zr that could have eight bonds keep them. An undistorted tetragonal phase would lie higher.", "In LDA, the Pbcn phase relaxed to a structure nearer to the monoclinic phase. It ended 0.20 Å rms from the pure monoclinic phase, with 0 atoms over 0.7 Å from its sites, and 26% of the way to the Pbcn phase."]}, "run_times": ["one phase's search with PET-MAD, and its r²SCAN+rVV10 relaxations in our DFT code, 5 runs (96 atoms): 229 to 544 s each on 4 vCPUs (AMD EPYC).", "one phase's search with PET-MAD, and its r²SCAN+rVV10 relaxations in our DFT code, 5 runs (96 atoms): 185 to 500 s each on 8 vCPUs (AMD EPYC).", "tighter r²SCAN+rVV10 relaxations of the phases in our DFT code, 7 runs (96 atoms): 57 to 196 s each on 8 vCPUs (AMD EPYC, Intel Xeon).", "one phase's r²SCAN+rVV10 relaxations in our DFT code as a clamped film, with starts and steps from PET-MAD, 6 runs (96 atoms): 337 to 745 s each on 8 vCPUs (AMD EPYC).", "r²SCAN+rVV10 single points in our DFT code, with a search for lower electronic states and Bader charges (96 atoms): 3,556 s on 8 vCPUs (Intel Xeon).", "the phases, bands and saddle relaxed again in r²SCAN, in our DFT code, with steps from PET-MAD (96 atoms): 1,849 s on 8 vCPUs (AMD EPYC).", "tighter r²SCAN relaxations of the phases in our DFT code (96 atoms): 701 s on 8 vCPUs (Intel Xeon).", "r²SCAN single points in our DFT code, with a search for lower electronic states (96 atoms): 865 s on 8 vCPUs (AMD EPYC).", "the phases, bands and saddle relaxed again in PBEsol, in our DFT code, with steps from PET-MAD (96 atoms): 1,440 s on 8 vCPUs (AMD EPYC).", "tighter PBEsol relaxations of the phases in our DFT code (96 atoms): 301 s on 8 vCPUs (Intel Xeon).", "PBEsol single points in our DFT code, with a search for lower electronic states (96 atoms): 269 s on 8 vCPUs (AMD EPYC).", "the phases, bands and saddle relaxed again in LDA, in our DFT code, with steps from PET-MAD (96 atoms): 3,492 s on 8 vCPUs (Intel Xeon).", "tighter LDA relaxations of the phases in our DFT code (96 atoms): 191 s on 8 vCPUs (AMD EPYC).", "LDA single points in our DFT code, with a search for lower electronic states (96 atoms): 274 s on 8 vCPUs (Intel Xeon).", "HSE06 single points in our DFT code, with a search for lower electronic states (96 atoms): 3,215 s on 16 vCPUs (AMD EPYC).", "HSE06 single points in our DFT code, with a search for lower electronic states (96 atoms): 36 s on one H100."]}